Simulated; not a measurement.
{"formula": "Ce4ON3", "space_group": "Cmmm", "property": "band gap", "method": {"name": "HSE06, without phonons or spin–orbit coupling", "program": "dft", "known_error": "In our tests HSE06 left no gap in two magnets that are measured to have one of about 1 eV or more."}, "notes": ["The calculation keeps the crystal's symmetry, so it could miss a gap that needs orbitals or charges to order, or atoms to pair.", "The remaining notes are on the crystal's structure and ground state.", "r²SCAN leaves the 4f electron of trivalent Ce at the Fermi level, which can make an insulator a metal. A partly filled 4f shell has several states in r²SCAN, and a calculation can end in one that is up to 0.1 eV per atom above the lowest.", "r²SCAN can give a metal moments that are too large, or that the real one lacks, and can choose the wrong order."], "caution": "Some of these results are doubtful; see the notes after them.", "structure": {"cell": {"a": 7.179, "b": 10.13, "c": 3.59}, "sites": [["Ce", "4g", 0.2468, 0, 0], ["Ce", "4j", 0, 0.2486, 0.5], ["O", "2c", 0.5, 0, 0.5], ["N", "2d", 0, 0, 0.5], ["N", "4e", 0.25, 0.25, 0]], "relaxed_in": "r²SCAN", "starting_structure": "a calculated one from the Alexandria database"}, "values": {"band_gap_eV": 0.0, "sizes_of_the_largest_moments_within_atomic_spheres_μB": {"Ce": 0.91}}, "ground_state": {"method": "r²SCAN", "program": "dft", "energy_above_hull_meV_per_atom": 0, "band_gap_eV": 0.0, "magnetic_order": "antiferromagnetic"}, "notes_on_the_results": {"notes": ["The moments change markedly in HSE06: one on Ce is 0.87 μB and has turned over, against 0.60 μB in r²SCAN."]}, "run_times": {"this_property": ["HSE06 single point with band energies, 2 runs (16 atoms, 4×4×4 k-mesh, bands at 10 k-points, spin-polarised): 22 to 31 min each on 16 vCPUs (Intel Xeon).", "PBEsol+U single point, with its SCF unconverged (16 atoms, 2×2×2 k-mesh, spin-polarised): 3.2 min on 4 vCPUs (Intel Xeon).", "PBEsol+U single point, 2 runs (16 atoms, 2×2×2 k-mesh, spin-polarised): 16 s to 4.0 min each on 4 vCPUs (Intel Xeon).", "PBEsol+U search for the lowest filling of the orbitals (16 atoms, 2×2×2 k-mesh, spin-polarised, light settings): 99 s on 4 vCPUs (Intel Xeon).", "Together these used 15 vCPU-hours."]}}